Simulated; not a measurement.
{"formula": "Na2EuGe6O14", "space_group": "C2", "property": "band gap", "method": {"name": "HSE06, without phonons or spin–orbit coupling", "program": "our DFT code", "known_error": "In our tests on three rock-salt chalcogenides of divalent europium, HSE06's gap was 1 to 1.5 eV narrower than the measured one, and we have no test on its other compounds."}, "notes": ["The least direct gap is taken within one spin.", "With divalent europium this gap depends on the code: VASP's is usually about 0.3 eV narrower than our DFT code's.", "HSE06 with spin–orbit coupling isn't set up here for magnets.", "Coordinates of k are in the reciprocal axes of the conventional cell.", "The remaining notes are on the crystal's structure and ground state.", "r²SCAN can make the volume of a compound of divalent Eu 5% too small.", "r²SCAN can choose the wrong magnetic order in a metal."], "caution": "The crystal's structure or ground state is in some doubt; see the notes after the results.", "values": {"band_gap_eV": 0.56, "gap_type": "indirect, but nearly direct", "valence_top_at": "zone-boundary point k = (0.5, 0.5, −0.5)", "conduction_bottom_at": "Γ", "least_direct_gap_eV": 0.57, "least_direct_gap_at": "Γ", "band_gap_with_spin_orbit_eV": null}, "structure": {"cell": {"a": 14.247, "b": 8.26, "c": 4.894, "beta": 90.11}, "sites": [["Na", "4c", 0.2106, 0, 0.9958], ["Eu", "2a", 0, 0.6277, 0], ["Ge", "2a", 0, 0.2006, 0], ["Ge", "2b", 0, 0.965, 0.5], ["Ge", "4c", 0.1238, 0.3311, 0.5037], ["Ge", "4c", 0.1671, 0.7086, 0.5165], ["O", "4c", 0.0455, 0.3718, 0.233], ["O", "4c", 0.0625, 0.0529, 0.2307], ["O", "4c", 0.0767, 0.8267, 0.6722], ["O", "4c", 0.1059, 0.1886, 0.7632], ["O", "4c", 0.1455, 0.5177, 0.6791], ["O", "4c", 0.1606, 0.7014, 0.1723], ["O", "4c", 0.2302, 0.2868, 0.3312]], "relaxed_in": "r²SCAN", "starting_structure": "a guess, made by putting other elements into another crystal's structure, and relaxing or resizing it with learned potentials"}, "ground_state": {"method": "r²SCAN", "program": "our DFT code", "energy_above_hull_meV_per_atom": 9, "band_gap_eV": 0.0, "magnetic_order": "ferromagnetic", "kind_of_order_is_decided_in_this_method": false}, "notes_on_the_results": {"notes": ["Both edges belong to the majority spin.", "The structure was relaxed as a metal's, since r²SCAN leaves it no gap.", "The remaining notes are on the crystal's structure and ground state.", "Going by its formulas, the lowest mixture of competing phases holds more trivalent Eu than the crystal does. r²SCAN binds that ion too weakly, and so puts the crystal too low against that mixture.", "The magnetic order is undecided, since the lowest states are too close to rank with confidence.", "r²SCAN puts europium's filled 4f states too high, which often closes a gap, and then makes its magnetic order unreliable. In that functional the crystal's electrons nearly fill whole bands, so the real one may well be a semiconductor."]}, "run_times": {"this_property": ["Our DFT code, HSE06 single point with band energies, 2 runs (23 atoms, 60 k-points, bands at 5 k-points, spin-polarised): 3.3 to 3.5 min each on 16 vCPUs (Intel Xeon).", "Our DFT code, HSE06 single point with band energies (23 atoms, 60 k-points, bands at 5 k-points, spin-polarised): 1.7 min on 32 vCPUs (Intel Xeon).", "Our DFT code, PBEsol+U single point, 2 runs (23 atoms, 9 k-points, spin-polarised): 9 to 10 s each on 4 vCPUs (Intel Xeon).", "Our DFT code, PBEsol+U search for the lowest filling of the orbitals (23 atoms, 9 k-points, spin-polarised, light settings): 35 s on 4 vCPUs (Intel Xeon).", "Together these used 2.8 vCPU-hours."]}}